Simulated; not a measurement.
{"formula": "Na2YNpO6", "space_group": "P2_1/c", "property": "refractive index and optical absorption", "method": {"name": "r²SCAN by independent particles, moved to HSE06's gap, without excitons, local fields, phonons or spin–orbit coupling", "program": "dft", "known_error": "In our tests on 54 crystals with direct gaps over 1.2 eV, it missed the refractive index measured below the gap by 3% on average, while Abbe numbers were about a quarter too high, and absorption near the edge was often only half the measured."}, "notes": ["The onsets share the error of HSE06's gap. In our three tests on gaps that end in an empty f level, HSE06 without spin–orbit coupling lay 0 to 1.1 eV above the measured optical gap.", "Coordinates of k are in the reciprocal axes of the conventional cell.", "The remaining notes are on the crystal's structure and ground state.", "Where empty 5f levels set the gap, that in r²SCAN can be far narrower than a hybrid functional's, and we haven't tested it against measurement.", "With spin–orbit coupling a gap in r²SCAN is usually too narrow, so it needn't be nearer the real one than the gap without."], "caution": "Some of these results are doubtful; see the notes after them.", "values": {"refractive_index_at_long_wavelengths": 2.03, "electronic_permittivity": 4.13, "refractive_index_at_589_nm": 2.11, "birefringence_at_long_wavelengths": 0.005, "birefringence_at_589_nm": 0.005, "abbe_number": 18, "onset_of_direct_absorption_at_1_per_μm_eV": 4.05, "onset_above_band_gap_eV": 0.9, "onset_of_direct_absorption_at_10_per_μm_eV": 4.17, "direct_absorption_at_589_nm_per_μm": 0, "efficiency_of_an_ideal_solar_cell_0.5_μm_thick_by_direct_absorption_percent": 1.4}, "structure": {"cell": {"a": 5.691, "b": 5.854, "c": 9.959, "beta": 124.85}, "sites": [["Na", "4e", 0.2392, 0.0418, 0.7481], ["Y", "2a", 0, 0, 0], ["Np", "2d", 0.5, 0, 0.5], ["O", "4e", 0.1619, 0.1852, 0.4497], ["O", "4e", 0.2625, 0.7148, 0.443], ["O", "4e", 0.3667, 0.0397, 0.2651]], "relaxed_in": "r²SCAN", "starting_structure": "a calculated one from the Alexandria database"}, "ground_state": {"method": "r²SCAN", "program": "dft", "energy_above_hull_meV_per_atom": 42, "magnetic_order": "none"}, "notes_on_the_results": {"notes": ["Every transition is moved up by 1.73 eV, which makes the least direct gap 3.17 eV, as in HSE06. The band gap in HSE06 is 3.15 eV, and without phonons nothing is absorbed between the two.", "The transition across r²SCAN's least direct gap, at the zone-boundary point k = (0, 0.5, 0), is forbidden or nearly so: its Kane energy 2|p|²/m is under 0.01 eV. No transition at that point up to 3.0 eV higher has a mean Kane energy of 1 eV.", "Direct absorption that is under 1 per μm, but can still matter in a thick piece, begins at the least direct gap of 3.17 eV.", "Some polarisation reaches 1 per μm at 3.24 eV, but from 3.72 to 4.03 eV none does, and only at 4.07 eV do they all. The first polarisation lies at 27° from c and the last along b, 90° apart. In between, the strongest absorption falls back to 0.49 per μm, at 3.94 eV.", "Up to 10 eV, the mean ε₂, smoothed by 0.1 eV, has peaks of 6.3 at 4.6 eV, 3.6 at 6.2 eV, 6.7 at 7.4 eV and 4.9 at 9.4 eV.", "Sunlight (AM1.5G) offers 1.2 mA/cm² above the band gap of 3.15 eV, of which a film 500 nm thick on a mirror, with no reflection at its front, absorbs 0.5. With only the radiative loss of a perfect absorber with that gap, a film's efficiency would be 1.4%. That is as uncertain as the absorption near the edge.", "The shift exceeds the gap that it corrects, so the strength of the absorption near the edge is uncertain. With an empty 5f shell, the real absorption can begin far under HSE06's gap. UO₃'s begins about 1 eV under it (Wei et al., Chem. Sci. 16, 6744, 2025), and uranyl salts absorb from 2.5 eV (Skrodzki et al., Sci. Rep. 8, 11629, 2018), though our HSE06 gives UO₂F₂ a gap of 5.0 eV. If p, d or f levels of Np form a band edge, spin–orbit coupling mixes them, which can brighten a weak or forbidden transition, though not one that parity forbids, and can shrink the spread between polarisations. r²SCAN misplaces the f levels of Np, so the transitions from or to them are unreliable.", "Spin–orbit coupling, which is left out, narrows the least direct gap by 0.33 eV, and may move the onsets by as much. A solar cell's efficiency could be far from this one.", "A weaker band lies below the main absorption, and the onset at 1 per μm may be either's."]}, "run_times": {"this_property": ["HSE06 single point with band energies (20 atoms, 60 k-points, bands at 9 k-points): 7.3 min on 16 vCPUs (Intel Xeon).", "r²SCAN single point with independent-particle optics, 2 runs (20 atoms, 75 k-points): 43 s (1 k-point for the optics, 60 empty bands) and 12 min (94 empty bands, k·p interpolation between the k-points) on 4 vCPUs (Intel Xeon).", "Together these used 2.8 vCPU-hours."]}}